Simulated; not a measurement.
{"reaction": "[Cu(H₂O)₆]²⁺ + C₂H₄NO₂⁻ ⇌ [Cu(C₂H₄NO₂)(H₂O)₃]⁺ + 3 H₂O", "what": "Binding of C₂H₄NO₂⁻, to give Cu(II) with 1 × acetohydroxamate, at a net charge of +1", "ligand": {"name": "acetohydroxamate", "as_a_neutral_molecule": "C₂H₅NO₂", "SMILES_without_its_movable_protons,_and_with_its_donors_numbered": "CC(=[O:1])[N-:3][O-:2]"}, "about": "An equilibrium in water at 25 °C and infinite dilution, of the sort that decides what wet etches, cleans and polishes dissolve and keep in solution. A complex here has one central atom, and is given in its lowest form found, with whatever number of bound waters that has. Ions and ligands are crossed to fill series, so many of these species would really precipitate, polymerise or react further, or form too slowly to be seen, and none of that is considered.", "series": ["Binding of C₂H₄NO₂⁻, to give M(II) with 1 × acetohydroxamate, at a net charge of +1", "Binding of L, with a charge of −1, to give Cu(II) with 1 × L, at a net charge of +1", "Binding of C₂H₄NO₂⁻, to give Cu(II) with n × acetohydroxamate, at a net charge of +2 − n"], "method": {"solvent": "There are two models of the water, both inside a continuum. The fuller one gives each solute 12 explicit outer waters, beyond any that are bound to its centre. The other has no outer waters. The continuum has no hydrogen bonds, and hydrates small or highly charged ions too weakly, so without outer waters a reaction that neutralises charge is often too favourable by many powers of ten.", "structures": "The learned potential OrbMol-v2, with a cheap continuum and corrections from DFT, searched the number of bound waters, the donors, the protons' places, the shape and the conformation. The lowest forms were then relaxed in B3LYP-D4 by PySCF, in C-PCM water with SMD's radii, with def2-SVP on H to F, def2-TZVP on heavier atoms (less the main groups' f functions), and diffuse functions on N, chalcogens and halogens. They were ranked by their free energy in ωB97M-V, the main method, less 8 kJ/mol for each bound water, which is our estimate of its gain from outer waters. The lowest was given outer waters, as were any close second and any likely form with one or two more bound waters, which may last only among outer ones. The lowest of those was then taken, by that method and the potential's vibrations, or by DFT's own where those were in doubt. It's used in every method. The model with no outer waters uses the form from which that cluster was begun, which needn't be its own lowest. Except under its clusters, a species is described below as it is with no outer waters.", "outer_waters": "The learned potential searched about 250 arrangements of the outer waters on that form, and B3LYP-D4 relaxed the whole of the likeliest cluster in which the solute keeps its protons and ligands. Its vibrations are from one-sided differences of DFT's forces, less the potential's estimate of their anharmonic error. A solute X has the chemical potential of X(H₂O)₁₂, less that of (H₂O)₁₂ at a twelfth of the liquid's concentration. One minimum so stands for the liquid's many arrangements. Bound waters may come off as it relaxes, which leaves more than 12 outer ones, and those further ones are subtracted at water's own chemical potential. The solute's conformation isn't searched again among the waters, so it may keep an inner hydrogen bond that they would really open. A free ligand, or an ion with only water's ligands, usually has the mean of two or three independent searches. Any CCSD(T) value with outer waters is ωB97M-V's, plus what CCSD(T) changes in the reaction without them, in which each proton is for this counted as H₃O⁺ less H₂O. There is none if a species has another form among the waters.", "free_energies": "All methods share the terms for nuclear motion: a rigid rotor with B3LYP-D4's unscaled harmonic vibrations, from differences of its forces, with Grimme's free-rotor entropy for modes under about 100 cm⁻¹. Small imaginary wavenumbers, which waters' nearly free turns often give, count as real. The terms include the spin's multiplicity and the symmetry number, which for a complex and its clusters is that of its donors on the nearest ideal polyhedron, halved if it's chiral and its ligand isn't. A linear complex has the whole molecule's, if that is larger. Other forms, conformers and orbital degeneracy aren't counted. Solutes are at 1 mol/L, and water is the pure liquid.", "energies": "Final energies are single points by PySCF, in the def2-TZVPD basis with density fitting, in SMD's continuum of water at 25 °C, with SMD18's radii for Br and I and at least 2 Å for each metal. Elements past Kr have def2's scalar-relativistic core potentials, and there is no other relativity, no spin–orbit coupling and no counterpoise correction. The second continuum is C-PCM, with 1.2 times the van der Waals radii (1.32 Å for H, and at least 2.4 Å for metals) and no surface tensions. The values in a vacuum are on the same structures. There most ions with two or more negative charges don't bind their last electrons, which only the basis holds in. Open shells are unrestricted. Several fillings of the centre's open shell were tried where its levels lie close.", "water": "With outer waters, a water molecule's chemical potential is the step from (H₂O)₁₂ to (H₂O)₁₃, by the means of about 16 searches of each. Without them, it's that of one molecule in the continuum, at 55.34 mol/L.", "properties": "Charges, spins and Wiberg's bond orders are of ωB97M-V's orbitals in SMD, in intrinsic atomic orbitals that are built on the free atoms' Hartree–Fock orbitals. The frontier levels are that calculation's too, where the lowest empty one is often a diffuse state, and the dipole is about the centre of mass.", "tests": "Of 464 species that were searched again with twice the starts, 13 came out over 14 kJ/mol lower with outer waters, which is 2.5 powers of ten in a constant, and 13 as much higher. The largest fall was 25 kJ/mol. Of 925 searches of outer waters on ions that had several, 1 ended over 25 kJ/mol above their middle one, or the lower of two. Such a stray is left out, but wouldn't be noticed in a complex with a ligand, which nearly always has only one. In 189 reactions with no outer waters, ωB97M-V/def2-QZVPPD was 2.9 kJ/mol from the main method on average (4.2% of their free energies' mean size). In 189 reactions with no outer waters, ωB97M-V by Psi4 was 0.9 kJ/mol from the main method on average (1.3% of their free energies' mean size).", "runs": "The runs below include those on rival forms, whose warnings needn't apply to the forms that are used."}, "results": [{"model": "with 12 outer waters", "equation": "[Cu(H₂O)₆]²⁺ + C₂H₄NO₂⁻ ⇌ [Cu(C₂H₄NO₂)(H₂O)₃]⁺ + 3 H₂O", "known_error": "Against 553 binding constants that were measured, or follow from measured constants, ωB97M-V's values with 12 outer waters were 2.5 powers of ten off on average (50% of their mean size), with a mean error of +1.8. The other methods' average misses were: PBE0-D3(BJ) 3.3, r²SCAN-D4 2.9, CCSD(T) 2.5 (on 131). Between like-charged cases that differ only in the ion or the ligand, the 2741 changes were off by 67% of their measured mean size, and 92% of the 1754 of a power of ten or more had the right sign. Within one oxidation state, the 2708 changes were off by 67% of their measured mean size, and 92% of the 1736 of a power of ten or more had the right sign. The check of ωB97M-V, whose marks were 2 powers of ten, 50% and 85%, was missed. For the 172 with a ligand that we class, like this one, as binding by two donors, the mean error was +2.3, with a standard deviation of 1.8. For the 137 with this case's charges, the mean error was +1.3, with a standard deviation of 2.0. For the 59 with this ion, the mean error was +2.8, with a standard deviation of 2.0. For the 3 with this ligand, the mean error was +2.6.", "scatter": "Independent searches of one solute's outer waters scatter by about 6 kJ/mol, which here is a standard deviation of about 1.3 in the value.", "log₁₀ K of binding": {"ωB97M-V": 10.3, "PBE0-D3(BJ)": 11.9, "r²SCAN-D4": 10.8}, "agreement": "The 3 methods agree in sign, and span 1.6, or 16% of ωB97M-V's value. They share the structures and the model of the water, whose errors aren't in that spread."}, {"model": "with no outer waters", "equation": "[Cu(H₂O)₆]²⁺ + C₂H₄NO₂⁻ ⇌ [Cu(C₂H₄NO₂)(H₂O)₃]⁺ + 3 H₂O", "known_error": "Against 553 binding constants that were measured, or follow from measured constants, ωB97M-V's values with no outer waters were 9.3 powers of ten off on average (185% of their mean size), with a mean error of +9.3. The other methods' average misses were: PBE0-D3(BJ) 10.0, r²SCAN-D4 10.1, LC-ωPBE-D3(BJ) 10.4, CCSD(T) 9.1 (on 188). Between like-charged cases that differ only in the ion or the ligand, the 2741 changes were off by 121% of their measured mean size, and 93% of the 1754 of a power of ten or more had the right sign. Within one oxidation state, the 2708 changes were off by 120% of their measured mean size, and 93% of the 1736 of a power of ten or more had the right sign. The check of ωB97M-V, whose marks were 2 powers of ten, 50% and 85%, was missed. For the 172 with a ligand that we class, like this one, as binding by two donors, the mean error was +9.8, with a standard deviation of 4.6. For the 137 with this case's charges, the mean error was +7.7, with a standard deviation of 4.2. For the 59 with this ion, the mean error was +9.6, with a standard deviation of 5.4. For the 3 with this ligand, the mean error was +12.1.", "log₁₀ K of binding": {"ωB97M-V": 22.2, "PBE0-D3(BJ)": 22.7, "r²SCAN-D4": 23.4, "LC-ωPBE-D3(BJ)": 24.3}, "agreement": "The 4 methods agree in sign, and span 2.1, or 9% of ωB97M-V's value. They share the structures and the model of the water, whose errors aren't in that spread.", "in_another_continuum": {"ωB97M-V in C-PCM": 27.6}}], "free_energy's_parts_kJ_per_mol": {"ωB97M-V energy in a vacuum": -945.9, "ωB97M-V SMD solvation": 864.6, "B3LYP-D4 nuclear motion, with spin and symmetry": -45.1, "total with no outer waters": -126.5, "ωB97M-V change to the model with outer waters": 67.7, "total with 12 outer waters": -58.8}, "species": [{"species": "[Cu(H₂O)₆]²⁺", "spin": "doublet", "spins_tried": ["doublet"], "ωB97M-V_⟨S²⟩": 0.751, "coordination_number": 6, "shape": "octahedral", "bonds_to_the_centre": [{"donor": "H₂O", "B3LYP-D4_lengths_Å": [2.022, 2.025, 2.027, 2.028, 2.302, 2.309], "ωB97M-V_bond_orders": [0.18, 0.18, 0.18, 0.18, 0.07, 0.07]}], "ωB97M-V_charges_e": {"Cu": 1.49, "H₂O, on average": 0.09}, "ωB97M-V_spin_on_the_centre": 0.81, "most_positive_proton": {"on": "O", "ωB97M-V_charge_e": 0.442, "B3LYP-D4_bond_length_Å": 0.973}, "ωB97M-V_levels_eV": {"highest filled": -11.1, "lowest empty": -1.126}, "ωB97M-V_dipole_D": 3.8, "ωB97M-V_SMD_solvation_energy_kJ_per_mol": -919.8, "B3LYP-D4_zero_point_energy_kJ_per_mol": 385.2, "B3LYP-D4_symmetric_stretch_of_the_bonds_to_the_centre_cm⁻¹": 373, "symmetry_number": 24, "searched": {"relaxations by the learned potential": 264, "constitutions ranked by DFT": 8, "forms that DFT began to relax": 6}, "other_forms": [{"form": "[Cu(H₂O)₅]²⁺", "spin": "doublet", "shape": "square pyramidal", "donors": {"H₂O": 5}, "free_energy_above_it_with_no_outer_waters_kJ_per_mol": {"ωB97M-V": 5.5, "PBE0-D3(BJ)": 2.9, "r²SCAN-D4": 5.8, "LC-ωPBE-D3(BJ)": -0.2}}, {"form": "[Cu(H₂O)₄]²⁺", "spin": "doublet", "shape": "square planar", "donors": {"H₂O": 4}, "free_energy_above_it_with_no_outer_waters_kJ_per_mol": {"ωB97M-V": 33.1, "PBE0-D3(BJ)": 29.0, "r²SCAN-D4": 35.6, "LC-ωPBE-D3(BJ)": 23.6}}], "its_clusters_with_outer_waters": [{"hydrogen_bonds_given_to_the_outer_waters": 12, "hydrogen_bonds_taken_from_them": 5, "ωB97M-V_charge_on_them_e": 0.58, "B3LYP-D4_bonds_to_the_centre_Å": {"H₂O": [2.018, 2.023, 2.03, 2.035, 2.403, 2.435]}, "ωB97M-V_chemical_potential_less_that_with_no_outer_waters_kJ_per_mol": -25.5}, {"hydrogen_bonds_given_to_the_outer_waters": 12, "hydrogen_bonds_taken_from_them": 4, "ωB97M-V_charge_on_them_e": 0.6, "B3LYP-D4_bonds_to_the_centre_Å": {"H₂O": [1.963, 1.994, 2.066, 2.082, 2.33, 2.508]}, "ωB97M-V_chemical_potential_less_that_with_no_outer_waters_kJ_per_mol": -27.8}, {"hydrogen_bonds_given_to_the_outer_waters": 12, "hydrogen_bonds_taken_from_them": 4, "ωB97M-V_charge_on_them_e": 0.62, "B3LYP-D4_bonds_to_the_centre_Å": {"H₂O": [2.004, 2.019, 2.022, 2.033, 2.425, 2.428]}, "ωB97M-V_chemical_potential_less_that_with_no_outer_waters_kJ_per_mol": -25.9}]}, {"species": "C₂H₄NO₂⁻", "spin": "singlet", "the_ligands'_movable_protons_are_on": {"amide N": 1}, "most_positive_proton": {"on": "N", "ωB97M-V_charge_e": 0.31, "B3LYP-D4_bond_length_Å": 1.021}, "ωB97M-V_most_negative_donor's_charge_e": -0.87, "ωB97M-V_levels_eV": {"highest filled": -7.599, "lowest empty": 1.267}, "ωB97M-V_dipole_D": 9.91, "ωB97M-V_SMD_solvation_energy_kJ_per_mol": -333.8, "B3LYP-D4_zero_point_energy_kJ_per_mol": 171.4, "symmetry_number": 1, "searched": {"relaxations by the learned potential": 132, "constitutions ranked by DFT": 3, "forms that DFT began to relax": 5}, "its_clusters_with_outer_waters": [{"hydrogen_bonds_given_to_the_outer_waters": 1, "hydrogen_bonds_taken_from_them": 6, "ωB97M-V_charge_on_them_e": -0.44, "ωB97M-V_chemical_potential_less_that_with_no_outer_waters_kJ_per_mol": -36.2}, {"hydrogen_bonds_given_to_the_outer_waters": 0, "hydrogen_bonds_taken_from_them": 6, "ωB97M-V_charge_on_them_e": -0.5, "ωB97M-V_chemical_potential_less_that_with_no_outer_waters_kJ_per_mol": -40.7}, {"hydrogen_bonds_given_to_the_outer_waters": 1, "hydrogen_bonds_taken_from_them": 5, "ωB97M-V_charge_on_them_e": -0.44, "ωB97M-V_chemical_potential_less_that_with_no_outer_waters_kJ_per_mol": -32.3}]}, {"species": "[Cu(C₂H₄NO₂)(H₂O)₃]⁺", "spin": "doublet", "spins_tried": ["doublet"], "ωB97M-V_⟨S²⟩": 0.752, "coordination_number": 5, "shape": "square pyramidal", "opposite_each_other": ["H₂O and O on N of C₂H₄NO₂", "H₂O and carbonyl O of C₂H₄NO₂"], "bonds_to_the_centre": [{"donor": "O on N of C₂H₄NO₂", "B3LYP-D4_lengths_Å": [1.936], "ωB97M-V_bond_orders": [0.28]}, {"donor": "carbonyl O of C₂H₄NO₂", "B3LYP-D4_lengths_Å": [1.966], "ωB97M-V_bond_orders": [0.23]}, {"donor": "H₂O", "B3LYP-D4_lengths_Å": [2.023, 2.027, 2.319], "ωB97M-V_bond_orders": [0.16, 0.16, 0.06]}], "ωB97M-V_charges_e": {"Cu": 1.43, "C₂H₄NO₂": -0.66, "H₂O, on average": 0.08}, "ωB97M-V_spin_on_the_centre": 0.74, "the_ligands'_movable_protons_are_on": {"amide N": 1}, "most_positive_proton": {"on": "O", "ωB97M-V_charge_e": 0.443, "B3LYP-D4_bond_length_Å": 0.972}, "ωB97M-V_levels_eV": {"highest filled": -9.008, "lowest empty": -0.591}, "ωB97M-V_dipole_D": 5.5, "ωB97M-V_SMD_solvation_energy_kJ_per_mol": -296.7, "B3LYP-D4_zero_point_energy_kJ_per_mol": 370.2, "symmetry_number": 0.5, "searched": {"relaxations by the learned potential": 176, "constitutions ranked by DFT": 32, "forms that DFT began to relax": 9}, "other_forms": [{"form": "[Cu(C₂H₄NO₂)(H₂O)₄]⁺", "spin": "doublet", "shape": "octahedral", "donors": {"carbonyl O of C₂H₄NO₂": 1, "O on N of C₂H₄NO₂": 1, "H₂O": 4}, "the_ligands'_movable_protons_are_on": {"amide N": 1}, "free_energy_above_it_with_no_outer_waters_kJ_per_mol": {"ωB97M-V": 5.8, "PBE0-D3(BJ)": 8.6, "r²SCAN-D4": 6.0, "LC-ωPBE-D3(BJ)": 11.2}}, {"form": "[Cu(C₂H₄NO₂)(H₂O)₂]⁺", "spin": "doublet", "shape": "square planar", "donors": {"carbonyl O of C₂H₄NO₂": 1, "O on N of C₂H₄NO₂": 1, "H₂O": 2}, "the_ligands'_movable_protons_are_on": {"amide N": 1}, "free_energy_above_it_with_no_outer_waters_kJ_per_mol": {"ωB97M-V": 8.0, "PBE0-D3(BJ)": 5.6, "r²SCAN-D4": 8.4, "LC-ωPBE-D3(BJ)": 3.4}}], "B3LYP-D4_harmonic_wavenumbers_cm⁻¹": "14 51 66 70 85 98 110 121 144 155 170 197 252 270 298 330 343 390 403 454 472 487 545 554 619 632 662 693 996 1022 1039 1110 1323 1372 1414 1429 1522 1580 1582 1585 1646 3047 3132 3160 3559 3737 3739 3760 3810 3810 3835", "B3LYP-D4_atoms_Å": "Cu 0.000 0.000 0.000; C 3.242 2.581 0.260; C 2.101 1.633 0.424; O 1.452 1.188 -0.589; N 1.737 1.233 1.624; O 0.703 0.356 1.768; H 2.885 3.485 -0.256; H 3.682 2.858 1.227; H 4.011 2.110 -0.372; O -1.743 1.528 -0.067; O -1.190 -1.484 0.700; O -0.384 -0.620 -1.886; H 2.200 1.532 2.483; H -1.843 1.957 0.798; H -1.540 2.257 -0.676; H -2.074 -1.518 0.297; H -1.343 -1.432 1.659; H -0.119 0.019 -2.570; H -1.315 -0.829 -2.071", "its_clusters_with_outer_waters": [{"hydrogen_bonds_given_to_the_outer_waters": 7, "hydrogen_bonds_taken_from_them": 3, "ωB97M-V_charge_on_them_e": 0.31, "B3LYP-D4_bonds_to_the_centre_Å": {"O on N of C₂H₄NO₂": [1.96], "carbonyl O of C₂H₄NO₂": [1.988], "H₂O": [1.992, 2.026, 2.287]}, "ωB97M-V_chemical_potential_less_that_with_no_outer_waters_kJ_per_mol": -22.2}], "the_first_cluster's_B3LYP-D4_atoms_Å": "Cu 0.000 0.000 0.000; C 2.409 3.302 0.889; C 1.593 2.054 0.828; O 1.023 1.685 -0.260; N 1.452 1.311 1.902; O 0.687 0.176 1.827; H 1.769 4.158 0.624; H 2.837 3.459 1.888; H 3.217 3.239 0.145; O -1.975 1.147 0.108; O -0.546 -1.903 0.220; O -0.352 -0.234 -1.981; H 1.896 1.490 2.829; H -1.984 1.843 0.805; H -2.758 0.580 0.284; H -1.339 -2.071 -0.353; H -0.736 -2.261 1.127; H -0.406 0.663 -2.400; H -1.230 -0.673 -2.072; O 1.259 -1.716 3.694; H 0.970 -1.231 4.498; H 1.138 -1.045 2.975; O 3.941 -0.985 4.091; H 4.428 -1.046 3.256; H 3.062 -1.386 3.903; O -0.956 -2.914 2.687; H -0.143 -2.596 3.163; H -0.949 -3.881 2.744; O -3.629 -3.873 -2.975; H -4.497 -3.677 -3.363; H -3.774 -4.676 -2.450; O -4.035 -0.657 0.542; H -4.963 -0.379 0.571; H -3.809 -0.962 1.456; O 2.578 1.456 4.468; H 1.822 1.088 4.978; H 3.180 0.685 4.361; O -1.852 2.999 2.168; H -2.693 3.421 2.400; H -1.749 2.251 2.807; O -3.140 -1.341 3.028; H -3.748 -1.662 3.711; H -2.415 -2.013 2.969; O -0.142 2.383 -2.667; H 0.412 2.426 -1.858; H 0.459 2.586 -3.399; O 0.369 0.145 5.597; H 0.002 0.110 6.493; H -0.379 0.386 4.993; O -1.348 0.716 3.580; H -2.061 0.050 3.454; H -0.660 0.468 2.913; O -2.581 -1.783 -1.519; H -2.996 -2.529 -2.012; H -3.253 -1.434 -0.891"}], "run_times": ["a search by a learned potential (OrbMol-v2, with a cheap continuum), with single points by B3LYP-D4 in C-PCM water in PySCF, 3 runs (3 to 19 atoms): 18 to 197 s each on 8 vCPUs (AMD EPYC, Intel Xeon).", "relaxation of the likeliest forms by B3LYP-D4 in C-PCM water, in PySCF (19 atoms): 597 s on 8 vCPUs (AMD EPYC).", "a search by a learned potential (OrbMol-v2, with a cheap continuum), with single points and forces by B3LYP-D4 in C-PCM water in PySCF, 2 runs (19 to 25 atoms): 230 to 1,372 s each on 8 vCPUs (AMD EPYC, Intel Xeon).", "relaxation of the likeliest forms by B3LYP-D4 in C-PCM water, in PySCF, 2 runs (3 to 9 atoms): 17 to 93 s each on 4 vCPUs (AMD EPYC).", "vibrations by B3LYP-D4 in C-PCM water, in PySCF, 2 runs (3 to 9 atoms): 5 to 78 s each on 4 vCPUs (AMD EPYC).", "def2-TZVPD single points in PySCF, in four functionals in SMD water, and in ωB97M-V also in C-PCM and a vacuum, 10 runs (3 to 25 atoms): 11 to 1,546 s each on 4 vCPUs (AMD EPYC).", "vibrations by B3LYP-D4 in C-PCM water, in PySCF, 6 runs (13 to 22 atoms): 98 to 989 s each on 16 vCPUs (AMD EPYC, Intel Xeon).", "a search of outer waters by a learned potential (OrbMol-v2, with a cheap continuum), 8 runs (45 to 58 atoms): 548 to 1,164 s each on 32 vCPUs (AMD EPYC, Intel Xeon).", "relaxation with outer waters by B3LYP-D4 in C-PCM water, in PySCF, 7 runs (45 to 55 atoms): 531 to 1,263 s each on 16 vCPUs (AMD EPYC).", "vibrations with outer waters by B3LYP-D4 in C-PCM water, in PySCF, 15 runs (45 to 55 atoms): 1,461 to 2,510 s each on 32 vCPUs (AMD EPYC, Intel Xeon).", "def2-TZVPD single points in PySCF, in three functionals in SMD water, 6 runs (45 to 55 atoms): 572 to 1,498 s each on 16 vCPUs (AMD EPYC, Intel Xeon).", "relaxation of the likeliest forms by B3LYP-D4 in C-PCM water, in PySCF (25 atoms): 876 s on 16 vCPUs (Intel Xeon).", "relaxation with outer waters by B3LYP-D4 in C-PCM water, in PySCF (58 atoms): 1,304 s on 32 vCPUs (AMD EPYC).", "def2-TZVPD single points in PySCF, in three functionals in SMD water, 2 runs (55 to 58 atoms): 1,044 to 1,357 s each on 32 vCPUs (AMD EPYC)."]}